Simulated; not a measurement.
{"formula": "Sc2In", "space_group": "P6_3/mmc", "property": "surface energy and work function", "of": {"face": "(1 0 -1 0)", "termination": "half a plane of Sc, with ScIn at 1.45 Å beneath it as cut"}, "method": {"name": "r²SCAN on a slab", "program": "dft", "known_error": "In our r²SCAN tests on four faces of Fe and Ni, work functions were 0.25 to 1.0 eV too low, and Fe's mean surface energy matched measurement; other magnets' are untested."}, "notes": ["Those differ slightly, which adds to the error of any difference between the runs, and can by itself fail a check.", "The slab was started in the crystal's magnetic order, and no other was tried at the face.", "The surface stress is rough: in our test on one face of a metal, it went from 0.8 to 1.9 N/m with the mesh and the thickness.", "The moments are sizes, for each element's outermost atoms, however deep those lie. Each is within a sphere whose radius is about 0.4 of its atom's shortest bond, so a change in that bond at the face changes the value by that alone.", "The cut leaves half of one plane on each side, and a face that ends in a whole plane can have very different values.", "The cut breaks 25.2 Sc–In (2.91 to 3.30 Å) and 18.9 Sc–Sc (3.30 Å) bonds per nm², for the two new faces together.", "The slab is bare and stoichiometric. A learned potential (PET-OMat) chose its cut and starting positions, from which r²SCAN relaxed it. A reconstruction may have been missed, and no other thickness was tried.", "The remaining notes are on the crystal's structure and ground state.", "r²SCAN can give a metal moments that are too large, or that the real one lacks, and can choose the wrong order."], "caution": "The crystal's structure or ground state is in some doubt; see the notes after the results.", "structure": {"cell": {"a": 5.034, "c": 6.296}, "sites": [["Sc", "2a", 0, 0, 0], ["Sc", "2c", "1/3", "2/3", 0.25], ["In", "2d", "1/3", "2/3", 0.75]], "relaxed_in": "r²SCAN", "starting_structure": "a calculated one from the Materials Project", "slab": {"atoms": 36, "thickness_A": 13.1, "surface_cell": {"a": 6.3, "b": 10.07, "gamma": 90.0}}}, "values": {"surface_energy_J_per_m2": 1.37, "work_function_eV": 3.45, "tensile_surface_stress_averaged_over_directions_N_per_m": 0.6, "outer_atoms_move_out_from_slab_middle_A": {"Sc": -0.36}, "moment_within_spheres_of_topmost_atoms_μB": {"Sc": 0.21}, "their_moment_within_spheres_in_the_crystal_μB": {"Sc": 0.42}}, "ground_state": {"method": "r²SCAN", "program": "dft", "energy_above_hull_meV_per_atom": 0, "magnetic_order": "ferromagnetic", "kind_of_order_is_decided_in_this_method": false}, "notes_on_the_results": {"notes": ["Another cut of this face gives 1.4 J/m².", "The remaining notes are on the crystal's structure and ground state.", "The magnetic order is undecided, since the lowest states are too close to rank with confidence."]}, "run_times": {"this_property": ["The learned potential PET-OMat, first guess at the structure, which DFT may not use (6 atoms): 12 s on 4 vCPUs (AMD EPYC).", "The learned potential PET-OMat, screening and relaxations of candidate slabs, 3 runs (at most 96 atoms): from 19 s (1 face) to 2.7 min (13 faces) on 16 vCPUs, summing to 3.7 min.", "r²SCAN relaxation in a fixed cell, 5 runs (spin-polarised, cell with vacuum): from 23 s (12 atoms, 64 k-points, 4 steps) to 3.5 min (36 atoms, 24 k-points, 5 steps) on 16 vCPUs (AMD EPYC), summing to 10 min.", "r²SCAN single point, 8 runs (spin-polarised): from 33 s (6 atoms, 1,638 k-points) to 3.5 min (36 atoms, 54 k-points, cell with vacuum) on 16 vCPUs (AMD EPYC), summing to 10 min.", "r²SCAN single point, 2 runs (6 atoms, spin-polarised): 34 s (11×11×11 k-mesh) and 92 s (1,485 k-points) on 4 vCPUs (AMD EPYC).", "r²SCAN relaxation in a fixed cell (18 atoms, 48 k-points, spin-polarised, cell with vacuum, 4 steps): 3.4 min on 16 vCPUs (AMD EPYC).", "Together these used 7.5 vCPU-hours.", "These runs were for 5 cuts of its faces together."]}}